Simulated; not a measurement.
{"material": "amorphous SiO₂/largely crystalline HfO₂ with an oxide layer of 75% Dy and 25% Na", "family": "dipole layers between amorphous silica and largely crystalline hafnia", "design": {"dopant": "Na", "codopant": "Dy", "share": 75}, "added_cations_1e14_per_cm2": {"Dy": 5.44, "Na": 1.81}, "method": "Learned potentials made this structure. NEP89 quenched the two films, and PET-MAD relaxed them, and then, with every mass set to 25 u, melted the middle of the stack at 5000 K, held it at 3200 K for 4.5 ps, cooled it to 1400 K in 9 ps and then to 100 K, and relaxed it. r²SCAN in our DFT code at 500 eV (PAW, Γ point, dipole correction) then relaxed it for up to 12 steps, towards 0.12 eV/Å. Atoms tagged 0 stayed where the potentials put them, and those tagged 2 moved as one body. The undoped stacks' and crystalline oxides' values were calculated beforehand in our DFT code, with the same PAW files. A threshold shift is the vacuum step of a blank, which is the same stack with a layer of HfO₂, less this stack's. The learned potential is poor for open 4f shells, so it melted Y in place of Dy, and only the DFT relaxation tells the two apart. There Dy is trivalent, with its 4f electrons held in the core, so their levels are left out of the gap.", "check_against_measurements": "This method missed its check: for six elements, differences between mean shifts were 0.32 V off, where 0.25 was allowed and predicting no change gives 0.44. That supports a large change's direction, and not its size. The other quantities are unchecked. Measured with Dy alone, in other stacks: about −0.25 V from a 1 nm cap, of which an unknown share reached the interface (Van Elshocht et al., Journal of Vacuum Science and Technology B 27, 209, 2009). No measured shift was compared for Na.", "limits": "There is no silicon channel, gate metal or fixed charge, and the layer was put at the interface by hand. The potentials have no explicit long-range electrostatics. PET-MAD's energies favour large dipoles more than r²SCAN's do, so it probably exaggerates differences between layers. The slab's free faces can set its gap. The melt's height is fixed by an assumed volume for each oxide, which the added thickness mostly repeats.", "note": "This is one small glass. Its step scatters from glass to glass by 0.6 to 1.2 V, depending on the layer, so only the mean of many is a prediction. A state's shares are as our DFT code divides it among the atoms, and another division would give other shares.", "caution": "Some of these results are doubtful; see the notes after them.", "zero_of_the_shifts": "The blank only adds HfO₂ to HfO₂, which should shift nothing, yet its vacuum step lies 0.26 ± 0.05 V from that of the stack with no layer, for an unknown cause. So the zero of these shifts is unsure by about that much, and those from the blank were mostly more negative than the measured ones.", "threshold_shift_of_all_cells_V": {"mean": -0.84, "standard_error": 0.089, "cells": 127, "mean_from_the_stack_with_no_layer": -0.579}, "r2SCAN": {"vacuum_step_hafnia_less_silica_eV": -2.364, "slab_gap_eV": 3.417, "highest_filled_state_shares": {"Si": 0.01, "O": 0.92, "Hf": 0.01, "Dy": 0.05, "Na": 0.02}, "lowest_empty_state_shares": {"Si": 0.0, "O": 0.4, "Hf": 0.6, "Dy": 0.0, "Na": 0.0}, "threshold_shift_V": 0.585, "largest_force_left_eV_per_angstrom": 0.067, "dopants": {"Dy": {"effective_coordination_number": 4.97, "oxygen_bond_angstrom": 2.237, "share_of_its_oxygens_on_Si": 0.5, "share_of_its_oxygens_on_Hf": 0.4}, "Na": {"effective_coordination_number": 4.53, "oxygen_bond_angstrom": 2.319, "share_of_its_oxygens_on_Si": 0.44, "share_of_its_oxygens_on_Hf": 0.44}}, "Si_O_Si_bridges": 42, "oxygens_on_one_Si": 12, "O_O_bonds": 0}, "structure_from_the_learned_potentials": {"cell_angstrom": [10.5, 10.5, 29.0], "elements": "Si O O Si O O O O O O O O O O Si O O O O Si O Si O Si O O O Si O O Si O Si Si O O O O O Si O O Si Si Si Si Si O O O O O O Si Si O O O Si Si Si Si O O O O O O Si Si O O O O O Hf O O Hf Hf O O O Hf Hf O Hf O Hf O O Hf O O O O O O O O O O Hf Hf O Hf O Hf Hf Hf O O Hf O O O O O O O O Hf O O O O O O Hf O O Hf O Hf Hf O Hf O Hf Hf Hf O O O O O O O O Dy Dy Dy O O Na O Dy O Dy Na Dy O", "tags": "011000001100101101111111010100100110011011101011111001101100001100000110122221121212221222111222221221211121111121112211121121211222111122212122111111111111111111", "positions_angstrom": [[5.218, 5.362, 8.138], [0.448, 6.322, 11.854], [8.286, 3.713, 9.479], [4.324, 3.213, 6.249], [1.137, 1.319, 6.065], [6.629, 0.207, 6.267], [0.399, 10.289, 8.219], [4.559, 6.758, 7.579], [0.367, 4.477, 9.656], [5.466, 8.815, 13.704], [2.836, 3.386, 5.607], [2.194, 7.564, 6.795], [0.936, 8.276, 10.076], [7.838, 1.337, 8.385], [1.002, 3.013, 9.368], [8.963, 6.196, 10.083], [4.456, 1.588, 6.378], [9.089, 9.311, 9.972], [8.162, 6.184, 14.884], [0.757, 10.098, 12.935], [5.066, 5.549, 9.746], [4.187, 10.032, 9.571], [3.244, 0.695, 10.132], [4.423, 6.034, 11.203], [0.028, 6.51, 5.646], [9.608, 10.087, 12.594], [10.154, 7.907, 7.8], [9.331, 6.322, 11.648], [5.563, 3.87, 5.373], [4.366, 4.037, 7.672], [2.549, 1.502, 11.369], [4.326, 9.26, 6.426], [7.028, 4.199, 6.075], [9.36, 4.887, 9.224], [8.828, 7.753, 12.184], [3.38, 8.829, 8.791], [7.637, 2.713, 6.283], [4.81, 9.428, 10.94], [3.347, 1.859, 12.695], [1.472, 2.885, 6.344], [2.988, 6.904, 11.126], [7.124, 9.533, 11.844], [5.701, 8.713, 12.081], [0.607, 7.782, 6.477], [1.511, 7.508, 11.404], [0.201, 0.11, 6.598], [8.675, 9.243, 11.536], [5.57, 7.112, 11.779], [1.256, 0.627, 11.82], [0.938, 0.073, 14.475], [3.813, 9.897, 16.254], [1.792, 2.91, 7.935], [9.182, 0.542, 6.286], [7.71, 4.979, 13.87], [8.595, 2.099, 9.62], [9.522, 5.233, 7.696], [8.164, 1.598, 11.061], [2.0, 2.814, 10.599], [10.381, 8.952, 9.032], [7.81, 1.194, 6.783], [5.103, 0.162, 6.819], [3.623, 8.076, 7.366], [10.218, 2.014, 9.36], [4.208, 4.802, 12.166], [5.194, 0.178, 8.427], [0.514, 9.245, 5.762], [6.644, 5.122, 7.37], [0.252, 3.848, 5.87], [9.777, 5.136, 6.109], [2.348, 6.217, 16.515], [8.446, 3.606, 14.377], [8.309, 4.967, 5.387], [0.42, 7.074, 19.681], [5.564, 8.41, 21.802], [5.565, 5.691, 21.618], [2.067, 6.946, 23.2], [2.066, 5.692, 21.618], [7.976, 0.275, 14.809], [0.292, 8.6, 18.333], [5.562, 1.69, 23.191], [7.374, 9.774, 19.915], [3.812, 0.397, 23.556], [3.772, 9.842, 19.767], [7.313, 9.528, 22.088], [0.314, 4.283, 22.106], [2.061, 3.166, 21.809], [2.104, 0.786, 19.516], [7.311, 2.838, 23.625], [9.061, 1.69, 23.194], [9.064, 3.169, 21.813], [8.932, 2.078, 18.027], [5.488, 6.027, 19.436], [7.292, 1.858, 19.888], [7.313, 8.092, 23.622], [2.057, 0.442, 21.605], [9.068, 5.697, 21.624], [9.061, 0.444, 21.605], [2.066, 8.412, 21.802], [3.713, 2.726, 15.985], [0.312, 2.837, 23.627], [5.562, 0.44, 21.604], [1.738, 10.107, 17.872], [3.814, 4.28, 22.098], [3.976, 3.265, 17.938], [0.264, 9.735, 19.984], [9.103, 5.983, 19.451], [3.816, 8.094, 23.621], [2.191, 5.966, 19.541], [7.301, 3.297, 18.444], [3.931, 8.8, 17.966], [9.198, 7.35, 17.86], [3.785, 4.575, 19.9], [5.565, 6.944, 23.201], [5.446, 7.4, 17.793], [5.753, 9.934, 17.965], [5.758, 2.105, 17.846], [7.311, 0.396, 23.561], [3.817, 5.649, 23.573], [5.913, 1.75, 13.916], [1.0, 6.085, 15.696], [7.307, 7.035, 19.523], [3.815, 9.529, 22.084], [7.384, 4.572, 19.982], [2.068, 2.251, 18.032], [7.315, 5.649, 23.578], [9.019, 4.606, 17.881], [9.065, 8.415, 21.81], [9.145, 9.855, 17.911], [0.204, 3.136, 18.274], [5.564, 3.165, 21.806], [0.322, 5.65, 23.581], [2.061, 1.69, 23.193], [0.372, 4.55, 19.818], [5.615, 0.732, 19.488], [7.359, 8.523, 18.043], [0.296, 2.993, 16.281], [0.316, 9.531, 22.086], [0.309, 0.396, 23.561], [9.067, 6.947, 23.206], [9.0, 0.625, 19.532], [7.314, 4.283, 22.103], [2.452, 4.987, 17.678], [3.812, 2.838, 23.622], [0.319, 8.093, 23.62], [1.412, 8.622, 12.621], [8.449, 5.211, 12.425], [5.645, 4.62, 17.972], [3.77, 7.167, 19.628], [7.011, 8.51, 16.073], [5.744, 6.964, 15.155], [2.29, 0.988, 15.979], [9.797, 4.854, 15.752], [6.116, 4.968, 14.063], [2.104, 7.5, 17.624], [9.514, 0.972, 16.096], [3.905, 1.863, 19.548], [7.92, 1.653, 13.216], [0.274, 1.731, 19.747], [5.939, 10.48, 15.289], [8.753, 8.568, 14.569], [4.465, 3.344, 13.751], [3.722, 6.412, 15.741]]}, "structure_after_r2SCAN": {"cell_angstrom": [10.5, 10.5, 29.0], "elements": "Si O O Si O O O O O O O O O O Si O O O O Si O Si O Si O O O Si O O Si O Si Si O O O O O Si O O Si Si Si Si Si O O O O O O Si Si O O O Si Si Si Si O O O O O O Si Si O O O O O Hf O O Hf Hf O O O Hf Hf O Hf O Hf O O Hf O O O O O O O O O O Hf Hf O Hf O Hf Hf Hf O O Hf O O O O O O O O Hf O O O O O O Hf O O Hf O Hf Hf O Hf O Hf Hf Hf O O O O O O O O Dy Dy Dy O O Na O Dy O Dy Na Dy O", "tags": "011000001100101101111111010100100110011011101011111001101100001100000110122221121212221222111222221221211121111121112211121121211222111122212122111111111111111111", "positions_angstrom": [[5.218, 5.362, 8.138], [0.607, 6.313, 11.774], [8.317, 3.691, 9.49], [4.324, 3.213, 6.249], [1.137, 1.319, 6.065], [6.629, 0.207, 6.267], [0.399, 10.289, 8.219], [4.559, 6.758, 7.579], [0.397, 4.464, 9.664], [5.491, 8.848, 13.604], [2.836, 3.386, 5.607], [2.194, 7.564, 6.795], [0.977, 8.29, 10.041], [7.838, 1.337, 8.385], [1.035, 3.003, 9.37], [9.028, 6.192, 10.041], [4.456, 1.588, 6.378], [9.067, 9.203, 9.94], [8.488, 5.94, 14.688], [0.858, 9.999, 12.793], [5.176, 5.554, 9.743], [4.215, 10.012, 9.551], [3.36, 0.683, 10.227], [4.496, 5.995, 11.174], [0.028, 6.51, 5.646], [9.721, 9.901, 12.495], [10.154, 7.907, 7.8], [9.503, 6.23, 11.574], [5.563, 3.87, 5.373], [4.366, 4.037, 7.672], [2.558, 1.476, 11.391], [4.326, 9.26, 6.426], [7.028, 4.199, 6.075], [9.39, 4.857, 9.209], [8.865, 7.589, 12.176], [3.38, 8.829, 8.791], [7.637, 2.713, 6.283], [4.897, 9.313, 10.838], [3.247, 1.755, 12.82], [1.472, 2.885, 6.344], [3.111, 6.897, 10.995], [7.2, 9.426, 11.809], [5.752, 8.68, 12.02], [0.607, 7.782, 6.477], [1.645, 7.492, 11.294], [0.201, 0.11, 6.598], [8.722, 9.077, 11.503], [5.635, 7.035, 11.885], [1.231, 0.594, 11.696], [1.058, -0.068, 14.322], [4.119, 9.866, 15.985], [1.792, 2.91, 7.935], [9.182, 0.542, 6.286], [8.031, 4.731, 13.708], [8.64, 2.078, 9.582], [9.522, 5.233, 7.696], [8.248, 1.472, 10.979], [2.04, 2.792, 10.609], [10.381, 8.952, 9.032], [7.81, 1.194, 6.783], [5.103, 0.162, 6.819], [3.623, 8.076, 7.366], [10.258, 2.009, 9.332], [4.222, 4.758, 12.104], [5.194, 0.178, 8.427], [0.514, 9.245, 5.762], [6.644, 5.122, 7.37], [0.252, 3.848, 5.87], [9.777, 5.136, 6.109], [2.76, 6.128, 16.058], [8.733, 3.368, 14.266], [8.309, 4.967, 5.387], [0.865, 6.922, 19.177], [6.03, 8.223, 21.296], [6.031, 5.504, 21.112], [2.533, 6.759, 22.693], [2.532, 5.505, 21.112], [8.268, 0.172, 14.686], [0.718, 8.471, 17.823], [6.028, 1.503, 22.685], [7.819, 9.603, 19.432], [4.278, 0.21, 23.05], [4.193, 9.663, 19.271], [7.779, 9.341, 21.582], [0.78, 4.096, 21.599], [2.527, 2.978, 21.303], [2.534, 0.62, 19.012], [7.776, 2.651, 23.119], [9.527, 1.503, 22.688], [9.53, 2.982, 21.306], [9.413, 1.923, 17.558], [5.947, 5.856, 18.952], [7.743, 1.693, 19.371], [7.779, 7.905, 23.115], [2.523, 0.255, 21.098], [9.534, 5.51, 21.118], [9.526, 0.256, 21.099], [2.532, 8.225, 21.295], [4.103, 2.686, 15.609], [0.778, 2.65, 23.121], [6.028, 0.252, 21.098], [1.971, 10.078, 17.36], [4.28, 4.093, 21.592], [4.443, 3.119, 17.541], [0.701, 9.556, 19.5], [9.567, 5.823, 18.947], [4.281, 7.907, 23.114], [2.624, 5.834, 19.062], [7.768, 3.122, 17.916], [4.384, 8.609, 17.52], [9.643, 7.181, 17.35], [4.232, 4.4, 19.392], [6.031, 6.757, 22.694], [5.886, 7.227, 17.377], [6.212, 9.762, 17.482], [6.204, 1.924, 17.337], [7.776, 0.209, 23.054], [4.283, 5.462, 23.066], [6.138, 1.58, 13.656], [1.428, 6.044, 15.208], [7.773, 6.85, 19.048], [4.281, 9.342, 21.578], [7.874, 4.376, 19.469], [2.54, 2.148, 17.625], [7.781, 5.462, 23.072], [9.539, 4.447, 17.391], [9.531, 8.228, 21.304], [9.548, 9.68, 17.427], [0.675, 2.983, 17.829], [6.03, 2.978, 21.3], [0.788, 5.463, 23.075], [2.526, 1.503, 22.686], [0.838, 4.389, 19.359], [6.076, 0.565, 18.994], [7.802, 8.325, 17.554], [0.823, 2.824, 15.82], [0.782, 9.344, 21.58], [0.775, 0.209, 23.055], [9.533, 6.76, 22.7], [9.451, 0.455, 19.033], [7.78, 4.096, 21.597], [2.836, 4.887, 17.202], [4.278, 2.651, 23.115], [0.785, 7.906, 23.114], [1.624, 8.587, 12.515], [8.85, 4.951, 12.305], [6.113, 4.451, 17.502], [4.217, 6.991, 19.192], [7.353, 8.312, 15.624], [6.091, 6.852, 14.6], [2.618, 0.99, 15.491], [10.302, 4.698, 15.298], [6.442, 4.746, 13.722], [2.548, 7.409, 17.168], [9.973, 0.83, 15.714], [4.379, 1.679, 19.098], [8.169, 1.52, 13.096], [0.718, 1.574, 19.294], [6.225, 10.392, 15.122], [9.209, 8.472, 14.457], [4.742, 3.214, 13.535], [4.149, 6.323, 15.327]]}, "notes_on_the_results": {"known_limit": "Where our DFT code holds a lanthanide's 4f shell in the core, it uses pslibrary's PAW files with an added f projector. That projector was set by agreement with VASP, so a repeat in VASP isn't wholly independent. "}, "run_times": ["melt and quench of 2 cells with the learned potential PET-MAD, 64 runs (162 atoms): 2,286 to 7,151 s each on 4 vCPUs (AMD EPYC, Intel Xeon).", "r²SCAN relaxation in our DFT code, 127 runs (162 atoms): 120 to 1,140 s each on 16 vCPUs (AMD EPYC, Intel Xeon).", "HSE06 single point in our DFT code, 4 runs (162 atoms): 818 to 1,476 s each on 16 vCPUs (Intel Xeon)."]}